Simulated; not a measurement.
{"formula": "MgZnRhO4", "space_group": "Imma", "property": "infrared spectrum", "method": {"name": "PBEsol+U (U = 3.5 eV on Rh), from the harmonic vibrations at Γ and the Born charges", "program": "dft", "known_error": "In our tests of r²SCAN on 200 measured infrared and Raman lines of 41 crystals, half of the frequencies were within 1.6% and nine in ten within 7%, soft ones worst, but no intensity was compared with a measurement; none of those tests was on a magnet or was in PBEsol+U."}, "notes": ["By symmetry, the optical modes are 5Ag + 2B1g + 4B2g + 4B3g, seen in Raman spectra alone; 8B1u + 6B2u + 6B3u, seen in infrared spectra alone; and 4Au, seen in neither.", "Only a few kinds of bond are examined in naming a mode's motion, so it may also stretch others.", "The lines are at their harmonic, transverse frequencies. Stability away from Γ wasn't calculated. Intensities are areas, averaged over directions and for a mole of the formula as it's written. A relative one has the largest as 100, and is null where symmetry forbids the line. Brackets give the direction of the field that is absorbed. Only the main shares of the kinetic energy are given.", "HSE06, or a U, can also open a gap in a crystal that is really a metal, and an insulator's response then doesn't apply to it.", "The remaining notes are on the crystal's structure and ground state.", "Without a U, r²SCAN can turn an insulating oxide or halide with moments into a metal.", "r²SCAN can give a metal moments that are too large, or that the real one lacks, and can choose the wrong order."], "caution": "Some of these results are doubtful; see the notes after them.", "values": {"infrared_active_lines": 20, "strongest_line_cm-1": 522, "its_intensity_km_per_mol": 1334, "total_intensity_km_per_mol": 4468, "highest_polar_longitudinal_frequency_cm-1": 678, "lines": [{"frequency_cm-1": 145, "symmetry": "B2g", "relative_intensity": null, "raman_active": true, "kinetic_energy": "Zn 96%"}, {"frequency_cm-1": 158, "symmetry": "B3u (∥ a)", "relative_intensity": 9, "raman_active": false, "kinetic_energy": "Zn 66%, O 17%"}, {"frequency_cm-1": 161, "symmetry": "Ag", "relative_intensity": null, "raman_active": true, "kinetic_energy": "Zn 92%"}, {"frequency_cm-1": 162, "symmetry": "B2u (∥ b)", "relative_intensity": 0, "raman_active": false, "kinetic_energy": "Rh 56%, Zn 27%"}, {"frequency_cm-1": 172, "symmetry": "B3g", "relative_intensity": null, "raman_active": true, "kinetic_energy": "Zn 88%"}, {"frequency_cm-1": 178, "symmetry": "B3u (∥ a)", "relative_intensity": 0, "raman_active": false, "kinetic_energy": "Mg 55%, O 22%, Rh 21%"}, {"frequency_cm-1": 179, "symmetry": "B1u (∥ c)", "relative_intensity": 6, "raman_active": false, "kinetic_energy": "Zn 63%, Rh 21%"}, {"frequency_cm-1": 196, "symmetry": "Au", "relative_intensity": null, "raman_active": false, "kinetic_energy": "Rh 55%, O 23%, Mg 22%"}, {"frequency_cm-1": 197, "symmetry": "B2u (∥ b)", "relative_intensity": 2, "raman_active": false, "kinetic_energy": "Rh 48%, Zn 27%"}, {"frequency_cm-1": 283, "symmetry": "B1g", "relative_intensity": null, "raman_active": true, "kinetic_energy": "O 100%"}, {"frequency_cm-1": 291, "symmetry": "Au", "relative_intensity": null, "raman_active": false, "kinetic_energy": "Mg 48%, Rh 37%, O 15%"}, {"frequency_cm-1": 295, "symmetry": "B1u (∥ c)", "relative_intensity": 0, "raman_active": false, "kinetic_energy": "Mg 53%, Rh 43%"}, {"frequency_cm-1": 320, "symmetry": "B3u (∥ a)", "relative_intensity": 2, "raman_active": false, "kinetic_energy": "Mg 60%, O 21%"}, {"frequency_cm-1": 321, "symmetry": "B2g", "relative_intensity": null, "raman_active": true, "kinetic_energy": "O 97%"}, {"frequency_cm-1": 344, "symmetry": "B2u (∥ b)", "relative_intensity": 2, "raman_active": false, "kinetic_energy": "Mg 65%"}, {"frequency_cm-1": 351, "symmetry": "B1u (∥ c)", "relative_intensity": 2, "raman_active": false, "kinetic_energy": "Rh 47%, Mg 33%"}, {"frequency_cm-1": 372, "symmetry": "Ag", "relative_intensity": null, "raman_active": true, "kinetic_energy": "O 94%"}, {"frequency_cm-1": 408, "symmetry": "B1g", "relative_intensity": null, "raman_active": true, "kinetic_energy": "O 100%", "motion": "stretches Rh–O"}, {"frequency_cm-1": 411, "symmetry": "B2g", "relative_intensity": null, "raman_active": true, "kinetic_energy": "O 100%"}, {"frequency_cm-1": 429, "symmetry": "B3u (∥ a)", "relative_intensity": 25, "raman_active": false, "kinetic_energy": "O 59%, Mg 41%"}, {"frequency_cm-1": 432, "symmetry": "Au", "relative_intensity": null, "raman_active": false, "kinetic_energy": "O 71%, Mg 24%"}, {"frequency_cm-1": 436, "symmetry": "B3g", "relative_intensity": null, "raman_active": true, "kinetic_energy": "O 92%"}, {"frequency_cm-1": 441, "symmetry": "B1u (∥ c)", "relative_intensity": 35, "raman_active": false, "kinetic_energy": "Mg 82%"}, {"frequency_cm-1": 456, "symmetry": "B3u (∥ a)", "relative_intensity": 22, "raman_active": false, "kinetic_energy": "O 74%, Mg 20%"}, {"frequency_cm-1": 469, "symmetry": "B1u (∥ c)", "relative_intensity": 9, "raman_active": false, "kinetic_energy": "O 87%"}, {"frequency_cm-1": 482, "symmetry": "Au", "relative_intensity": null, "raman_active": false, "kinetic_energy": "O 91%", "motion": "stretches Rh–O"}, {"frequency_cm-1": 489, "symmetry": "B2u (∥ b)", "relative_intensity": 0, "raman_active": false, "kinetic_energy": "O 83%"}, {"frequency_cm-1": 518, "symmetry": "B3g", "relative_intensity": null, "raman_active": true, "kinetic_energy": "O 98%", "motion": "stretches Rh–O"}, {"frequency_cm-1": 519, "symmetry": "B2g", "relative_intensity": null, "raman_active": true, "kinetic_energy": "O 99%", "motion": "stretches Zn–O"}, {"frequency_cm-1": 522, "symmetry": "B2u (∥ b)", "relative_intensity": 100, "raman_active": false, "kinetic_energy": "O 75%, Rh 23%", "motion": "stretches Rh–O"}, {"frequency_cm-1": 526, "symmetry": "Ag", "relative_intensity": null, "raman_active": true, "kinetic_energy": "O 99%", "motion": "stretches Rh–O"}, {"frequency_cm-1": 535, "symmetry": "B1u (∥ c)", "relative_intensity": 62, "raman_active": false, "kinetic_energy": "O 80%, Rh 20%", "motion": "stretches Rh–O"}, {"frequency_cm-1": 564, "symmetry": "Ag", "relative_intensity": null, "raman_active": true, "kinetic_energy": "O 98%", "motion": "stretches Zn–O and Rh–O"}, {"frequency_cm-1": 582, "symmetry": "B3u (∥ a)", "relative_intensity": 26, "raman_active": false, "kinetic_energy": "O 82%", "motion": "stretches Rh–O and Zn–O"}, {"frequency_cm-1": 591, "symmetry": "B1u (∥ c)", "relative_intensity": 10, "raman_active": false, "kinetic_energy": "O 87%", "motion": "stretches Rh–O and Zn–O"}, {"frequency_cm-1": 618, "symmetry": "B3g", "relative_intensity": null, "raman_active": true, "kinetic_energy": "O 98%", "motion": "stretches Rh–O and Zn–O"}, {"frequency_cm-1": 619, "symmetry": "B2u (∥ b)", "relative_intensity": 6, "raman_active": false, "kinetic_energy": "O 80%", "motion": "stretches Rh–O and Zn–O"}, {"frequency_cm-1": 646, "symmetry": "B1u (∥ c)", "relative_intensity": 17, "raman_active": false, "kinetic_energy": "O 87%", "motion": "stretches Zn–O"}, {"frequency_cm-1": 646, "symmetry": "Ag", "relative_intensity": null, "raman_active": true, "kinetic_energy": "O 100%", "motion": "stretches Zn–O and Rh–O"}]}, "structure": {"cell": {"a": 5.886, "b": 6.082, "c": 8.403}, "sites": [["Mg", "4c", 0.25, 0.25, 0.25], ["Zn", "4e", 0, 0.25, 0.6413], ["Rh", "4a", 0, 0, 0], ["O", "8h", 0, 0.0172, 0.2339], ["O", "8i", 0.2278, 0.25, 0.0025]], "relaxed_in": "r²SCAN", "starting_structure": "a calculated one from the Alexandria database"}, "ground_state": {"method": "r²SCAN", "program": "dft", "energy_above_hull_meV_per_atom": 15, "magnetic_order": "antiferromagnetic", "kind_of_order_is_decided_in_this_method": false}, "notes_on_the_results": {"notes": ["In r²SCAN the gap is under 0.3 eV, so the crystal was relaxed again in PBEsol+U, with a U of 3.5 eV on Rh. These results are for that crystal, and the structure that is given is the one from which it began. The new cell is 0.4% smaller, and its gap on the k-mesh is 0.51 eV.", "The Born charges, as means over directions and each element's atoms, are 1.94 for Mg, 2.37 for Zn, 3.61 for Rh and −1.98 for O. A line's dipole needn't follow from the mean Born charges, since their principal values run from 0.78 to 3.12 for Mg, from 1.71 to 2.74 for Zn, from 2.28 to 4.45 for Rh and from −3.10 to −1.19 for O.", "The crystal has no gap in r²SCAN, and a separate run found one of 1.57 eV in HSE06.", "The remaining notes are on the crystal's structure and ground state.", "The magnetic order is undecided, since the lowest states are too close to rank with confidence.", "The ground state leaves out spin–orbit coupling, which is strong on Rh, and can change or remove the moments, and with them the order and any gap."]}, "run_times": {"this_property": ["PBEsol+U single point, 4 runs (14 atoms, spin-polarised): from 10 s (45 k-points, light settings) to 17 s (4×4×4 k-mesh) on 4 vCPUs (Intel Xeon), summing to 54 s.", "PBEsol+U single point, 2 runs (14 atoms, spin-polarised): 10 s (288 k-points) and 14 s (360 k-points) on 16 vCPUs (Intel Xeon).", "PBEsol+U search for the lowest filling of the orbitals, 2 runs (14 atoms, 16 k-points, spin-polarised, light settings): 8 to 41 s each on 4 vCPUs (Intel Xeon).", "PBEsol+U relaxation (14 atoms, 5×5×5 k-mesh, spin-polarised, 5 steps): 11 s on 16 vCPUs (Intel Xeon).", "PBEsol+U single point with band energies, 2 runs (14 atoms, 288 k-points, spin-polarised): 12 s (bands at 37 k-points) and 27 s (bands at 239 k-points) on 16 vCPUs (Intel Xeon).", "PBEsol+U DFPT Γ-point phonons, permittivity and Born charges with their ground state (14 atoms, 288 k-points, further k-points of its own for the field's response, spin-polarised): 3.3 min on 16 vCPUs (Intel Xeon).", "Together these used 79 vCPU-minutes."]}}